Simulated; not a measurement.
{"material": "amorphous SiO₂/largely crystalline HfO₂ with an oxide layer of Be, at 3.6×10¹⁴ cations/cm²", "family": "thinner and thicker dipole layers between amorphous silica and largely crystalline hafnia", "design": {"dopant": "Be", "codopant": null, "share": 50, "cations": 4}, "added_cations_1e14_per_cm2": {"Be": 3.63}, "method": "Learned potentials made this structure. NEP89 quenched the two films, and PET-MAD relaxed them, and then, with every mass set to 25 u, melted the middle of the stack at 5000 K, held it at 3200 K for 4.5 ps, cooled it to 1400 K in 9 ps and then to 100 K, and relaxed it. r²SCAN at 500 eV (PAW, Γ point, dipole correction) then relaxed it for up to 12 steps, towards 0.12 eV/Å. Atoms tagged 0 stayed where the potentials put them, and those tagged 2 moved as one body. The undoped stacks' and crystalline oxides' values were calculated beforehand in the DFT code, with the same PAW files. A threshold shift is the vacuum step of a blank, which is the same stack with a layer of HfO₂, less this stack's. The blank's layer has as many cations as this one. What HSE06 adds to the blank is taken from a blank with eight. No cell was tested for whether bonds still join the silica to the hafnia.", "check_against_measurements": "At this dose the method failed its check. With La, Al and Y, mean shifts from the blank were 0.165 V off, where predicting no shift gives 0.166, though the three came out in the measured order. From the stack with no layer, which wasn't the check's zero, they were 0.05 V off. The measured values were interpolated or scaled from other doses, and the other elements and quantities are unchecked at this one. No measured shift was compared for Be.", "limits": "There is no silicon channel, gate metal or fixed charge, and the layer was put at the interface by hand. The potentials have no explicit long-range electrostatics. PET-MAD's energies favour large dipoles more than r²SCAN's do, so it probably exaggerates differences between layers. The slab's free faces can set its gap. The melt's height is fixed by an assumed volume for each oxide, which the added thickness mostly repeats.", "note": "This is one small glass. Its step scatters from glass to glass by 0.6 to 1.2 V, depending on the layer, so only the mean of many is a prediction. A state's shares are as the DFT code divides it among the atoms, and another division would give other shares.", "zero_of_the_shifts": "The blank only adds HfO₂ to HfO₂, which should shift nothing, yet its vacuum step lies 0.21 ± 0.05 V from that of the stack with no layer, for an unknown cause. So the zero of these shifts is unsure by about that much, and those from the blank were mostly more negative than the measured ones.", "threshold_shift_of_all_cells_V": {"mean": 0.007, "standard_error": 0.064, "cells": 128, "mean_from_the_stack_with_no_layer": 0.22}, "r2SCAN": {"vacuum_step_hafnia_less_silica_eV": -1.68, "slab_gap_eV": 4.017, "highest_filled_state_shares": {"O": 0.94, "Si": 0.01, "Hf": 0.03, "Be": 0.02}, "lowest_empty_state_shares": {"O": 0.4, "Si": 0.0, "Hf": 0.6, "Be": 0.0}, "threshold_shift_V": -0.567, "largest_force_left_eV_per_angstrom": 0.041, "dopants": {"Be": {"effective_coordination_number": 3.14, "oxygen_bond_angstrom": 1.565, "share_of_its_oxygens_on_Si": 0.54, "share_of_its_oxygens_on_Hf": 0.69}}, "Si_O_Si_bridges": 38, "oxygens_on_one_Si": 20, "O_O_bonds": 0}, "structure_from_the_learned_potentials": {"cell_angstrom": [10.5, 10.5, 27.0], "elements": "O O O O Si Si O Si Si Si Si O O Si O O O O Si O O O Si O O O Si Si O Si Si Si Si O O O O Si O O O Si O Si O O O O Si O O O O O O Si Si O Si O O O O O Si O O O O Si O O Hf O O O O O O O O O O O O O O Hf O Hf O Hf O O Hf O O O O O Hf Hf O Hf O O O O O Hf O Hf Hf Hf O Hf O Hf O Hf O O O O O O Hf Hf Hf O Hf O O O Hf Hf Hf O O O O Hf Hf O Be O Be Be O O O Be", "tags": "11100110101111110100100100100100010101110111101110000011010011101010010111211112112221122211221212112121222222211222121212121112221211212112111211111111", "positions_angstrom": [[1.915, 2.986, 10.48], [0.351, 0.706, 14.372], [1.866, 5.038, 15.142], [1.158, 9.436, 7.247], [10.282, 9.322, 8.053], [9.299, 6.937, 14.168], [5.051, 0.337, 13.005], [3.871, 9.848, 6.561], [6.814, 3.107, 15.236], [7.702, 5.45, 6.513], [3.871, 0.145, 9.475], [4.395, 6.975, 11.022], [1.355, 5.365, 11.17], [0.4, 6.521, 11.708], [5.066, 8.126, 13.419], [2.604, 2.512, 18.193], [6.388, 6.367, 6.314], [0.434, 10.288, 11.991], [8.786, 3.986, 8.906], [4.925, 8.612, 6.391], [10.311, 4.338, 9.304], [4.45, 1.598, 8.883], [5.206, 7.167, 7.074], [8.93, 1.738, 12.154], [5.641, 7.363, 8.639], [8.546, 9.056, 5.473], [4.438, 6.82, 12.672], [4.771, 2.083, 7.369], [7.656, 3.997, 5.778], [1.343, 4.353, 9.875], [1.164, 9.407, 5.635], [3.706, 4.853, 7.969], [9.131, 0.048, 5.876], [4.82, 5.001, 9.196], [3.899, 6.18, 7.034], [7.98, 3.288, 10.064], [9.299, 10.493, 7.506], [7.922, 5.749, 11.854], [9.332, 8.591, 14.173], [6.842, 6.124, 10.709], [9.624, 7.906, 7.593], [1.151, 9.451, 10.732], [5.289, 5.51, 12.969], [7.806, 2.734, 11.554], [5.093, 10.22, 10.437], [0.422, 7.996, 5.227], [2.505, 10.271, 10.387], [0.254, 6.538, 13.381], [5.429, 6.355, 9.92], [3.931, 3.467, 7.138], [6.352, 2.299, 7.237], [4.395, 0.877, 6.326], [0.125, 0.099, 5.17], [2.744, 9.601, 5.376], [7.299, 9.89, 11.84], [1.422, 0.276, 13.255], [9.46, 7.758, 5.957], [1.101, 7.913, 11.213], [7.792, 2.586, 6.584], [8.871, 6.288, 5.737], [9.38, 6.212, 11.19], [7.774, 4.184, 12.311], [9.237, 6.338, 15.638], [8.246, 1.367, 5.594], [5.961, 0.302, 11.682], [8.867, 2.793, 7.795], [8.306, 0.354, 14.555], [2.251, 5.004, 8.668], [7.91, 5.144, 8.118], [4.142, 6.273, 17.309], [3.472, 9.816, 8.149], [0.005, 9.548, 9.61], [4.1, 1.71, 14.012], [7.72, 9.597, 18.184], [1.316, 9.669, 21.828], [5.643, 3.137, 14.117], [3.878, 3.194, 12.526], [8.206, 6.111, 18.105], [7.047, 8.326, 16.092], [6.558, 6.17, 21.83], [2.331, 9.538, 13.529], [7.835, 2.95, 18.218], [1.63, 7.918, 20.011], [9.374, 9.674, 21.778], [9.37, 6.178, 21.785], [5.335, 10.153, 17.766], [0.103, 3.232, 16.644], [5.411, 0.921, 21.399], [4.161, 4.428, 19.818], [8.003, 6.174, 20.308], [2.48, 9.683, 18.017], [6.124, 8.295, 17.8], [4.161, 0.921, 19.813], [6.886, 4.423, 20.015], [8.647, 9.402, 16.025], [6.885, 0.922, 20.014], [2.752, 6.423, 18.128], [4.117, 6.181, 21.776], [2.989, 6.848, 13.453], [5.515, 6.259, 18.212], [5.415, 4.422, 21.402], [3.656, 0.887, 17.424], [6.885, 7.923, 20.017], [5.879, 4.157, 18.043], [1.634, 0.921, 20.01], [9.413, 0.922, 19.824], [9.372, 2.672, 21.779], [6.56, 9.673, 21.83], [1.631, 4.425, 20.005], [2.749, 9.67, 20.294], [4.118, 9.673, 21.767], [9.631, 1.886, 15.428], [8.909, 10.34, 12.806], [0.168, 0.92, 21.405], [9.412, 4.425, 19.825], [5.41, 7.922, 21.403], [6.523, 1.644, 15.893], [0.169, 4.421, 21.406], [8.947, 0.794, 16.894], [0.166, 7.919, 21.409], [3.06, 2.283, 15.711], [1.315, 6.167, 21.829], [2.283, 1.567, 12.869], [1.315, 2.674, 21.822], [8.015, 6.549, 13.262], [4.11, 4.717, 16.852], [9.422, 4.544, 17.767], [2.751, 6.172, 20.297], [8.001, 9.672, 20.307], [4.118, 2.673, 21.767], [2.192, 3.819, 16.556], [6.559, 2.672, 21.826], [10.03, 8.397, 17.086], [8.353, 3.171, 14.75], [8.003, 2.672, 20.305], [1.451, 7.955, 17.508], [2.75, 2.674, 20.292], [6.703, 4.333, 16.28], [0.242, 5.999, 17.7], [9.413, 7.919, 19.824], [1.949, 7.701, 15.637], [3.667, 8.643, 14.703], [6.951, 1.034, 17.732], [4.16, 7.921, 19.815], [9.455, 6.891, 17.107], [3.925, 0.01, 15.514], [2.627, 2.729, 11.784], [1.842, 6.395, 14.442], [6.431, 1.867, 11.482], [4.457, 7.621, 16.468], [5.255, 2.292, 17.98], [4.993, 4.086, 13.027]]}, "structure_after_r2SCAN": {"cell_angstrom": [10.5, 10.5, 27.0], "elements": "O O O O Si Si O Si Si Si Si O O Si O O O O Si O O O Si O O O Si Si O Si Si Si Si O O O O Si O O O Si O Si O O O O Si O O O O O O Si Si O Si O O O O O Si O O O O Si O O Hf O O O O O O O O O O O O O O Hf O Hf O Hf O O Hf O O O O O Hf Hf O Hf O O O O O Hf O Hf Hf Hf O Hf O Hf O Hf O O O O O O Hf Hf Hf O Hf O O O Hf Hf Hf O O O O Hf Hf O Be O Be Be O O O Be", "tags": "11100110101111110100100100100100010101110111101110000011010011101010010111211112112221122211221212112121222222211222121212121112221211212112111211111111", "positions_angstrom": [[1.841, 3.114, 10.542], [0.259, 0.945, 14.349], [1.73, 5.377, 15.153], [1.158, 9.436, 7.247], [10.282, 9.322, 8.053], [9.195, 7.166, 14.193], [4.94, 0.557, 13.06], [3.871, 9.848, 6.561], [6.709, 3.427, 15.217], [7.702, 5.45, 6.513], [3.835, 0.173, 9.476], [4.298, 7.078, 10.988], [1.28, 5.544, 11.142], [0.321, 6.682, 11.729], [4.957, 8.404, 13.326], [2.47, 2.868, 18.174], [6.388, 6.367, 6.314], [0.355, 10.528, 11.945], [8.786, 3.986, 8.906], [4.925, 8.612, 6.391], [10.284, 4.399, 9.315], [4.45, 1.598, 8.883], [5.206, 7.167, 7.074], [8.843, 1.938, 12.206], [5.641, 7.363, 8.639], [8.546, 9.056, 5.473], [4.345, 7.055, 12.648], [4.771, 2.083, 7.369], [7.656, 3.997, 5.778], [1.305, 4.467, 9.892], [1.164, 9.407, 5.635], [3.706, 4.853, 7.969], [9.131, 0.048, 5.876], [4.786, 5.03, 9.228], [3.899, 6.18, 7.034], [7.941, 3.339, 10.06], [9.299, 10.493, 7.506], [7.853, 5.91, 11.871], [9.194, 8.821, 14.201], [6.766, 6.25, 10.735], [9.624, 7.906, 7.593], [1.081, 9.599, 10.75], [5.22, 5.785, 13.025], [7.702, 2.885, 11.567], [5.009, 10.298, 10.519], [0.422, 7.996, 5.227], [2.441, 10.379, 10.357], [0.148, 6.759, 13.403], [5.36, 6.411, 9.931], [3.931, 3.467, 7.138], [6.352, 2.299, 7.237], [4.395, 0.877, 6.326], [0.125, 0.099, 5.17], [2.744, 9.601, 5.376], [7.216, 10.075, 11.921], [1.327, 0.508, 13.228], [9.46, 7.758, 5.957], [1.021, 8.087, 11.295], [7.792, 2.586, 6.584], [8.871, 6.288, 5.737], [9.309, 6.36, 11.207], [7.681, 4.344, 12.295], [9.126, 6.586, 15.682], [8.246, 1.367, 5.594], [5.858, 0.454, 11.739], [8.867, 2.793, 7.795], [8.22, 0.659, 14.546], [2.251, 5.004, 8.668], [7.91, 5.144, 8.118], [3.999, 6.646, 17.277], [3.472, 9.816, 8.149], [-0.039, 9.598, 9.607], [4.044, 1.992, 14.044], [7.583, 9.971, 18.146], [1.158, 10.061, 21.797], [5.589, 3.411, 14.058], [3.749, 3.501, 12.574], [8.047, 6.494, 18.081], [6.899, 8.66, 16.084], [6.401, 6.562, 21.799], [2.194, 9.734, 13.475], [7.7, 3.34, 18.183], [1.473, 8.31, 19.98], [9.216, 10.066, 21.747], [9.212, 6.57, 21.754], [5.204, 10.533, 17.743], [-0.018, 3.579, 16.632], [5.253, 1.313, 21.368], [4.003, 4.82, 19.787], [7.845, 6.566, 20.277], [2.331, 10.061, 18.0], [5.973, 8.666, 17.787], [4.003, 1.313, 19.782], [6.729, 4.815, 19.984], [8.491, 9.744, 16.033], [6.728, 1.314, 19.983], [2.618, 6.804, 18.105], [3.959, 6.573, 21.745], [2.907, 7.1, 13.447], [5.36, 6.639, 18.192], [5.257, 4.814, 21.371], [3.52, 1.24, 17.405], [6.727, 8.315, 19.986], [5.742, 4.539, 18.01], [1.476, 1.313, 19.98], [9.255, 1.314, 19.793], [9.215, 3.064, 21.748], [6.402, 10.065, 21.799], [1.474, 4.817, 19.974], [2.591, 10.062, 20.263], [3.96, 10.065, 21.736], [9.56, 2.192, 15.397], [8.839, 10.547, 12.829], [0.01, 1.312, 21.374], [9.254, 4.817, 19.794], [5.253, 8.314, 21.372], [6.358, 1.967, 15.867], [0.011, 4.813, 21.375], [8.81, 1.17, 16.869], [0.008, 8.311, 21.378], [2.965, 2.63, 15.698], [1.157, 6.559, 21.798], [2.241, 1.769, 12.89], [1.158, 3.066, 21.791], [7.941, 6.716, 13.278], [3.969, 5.09, 16.834], [9.271, 4.927, 17.692], [2.594, 6.564, 20.266], [7.843, 10.064, 20.276], [3.96, 3.065, 21.736], [2.067, 4.146, 16.544], [6.402, 3.064, 21.795], [9.897, 8.748, 17.04], [8.264, 3.476, 14.788], [7.845, 3.064, 20.274], [1.321, 8.314, 17.469], [2.592, 3.066, 20.261], [6.554, 4.667, 16.235], [0.105, 6.384, 17.73], [9.256, 8.311, 19.793], [1.837, 8.032, 15.61], [3.588, 8.954, 14.636], [6.826, 1.417, 17.715], [4.003, 8.313, 19.784], [9.33, 7.255, 17.122], [3.758, 0.325, 15.491], [2.555, 2.933, 11.84], [1.748, 6.721, 14.443], [6.327, 2.018, 11.505], [4.317, 7.999, 16.447], [5.13, 2.679, 17.962], [4.882, 4.37, 13.046]]}, "run_times": ["melt and quench of 2 cells with the learned potential PET-MAD, 64 runs (152 atoms): 2,042 to 4,110 s each on 4 vCPUs (AMD EPYC, Intel Xeon).", "r²SCAN relaxation, 128 runs (152 atoms): 95 to 919 s each on 16 vCPUs (AMD EPYC, Intel Xeon).", "HSE06 single point, 4 runs (152 atoms): 384 to 696 s each on 16 vCPUs (AMD EPYC, Intel Xeon)."]}